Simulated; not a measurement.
{"formula": "BaSi2O5", "space_group": "Pnma", "property": "effective masses", "method": {"name": "r²SCAN without spin–orbit coupling or phonons, as the bare bands' conductivity masses, averaged over each edge's carriers at 300 K", "program": "The DFT code and BoltzTraP2 26.3.1"}, "notes": ["A carrier's mass is the harmonic mean over directions.", "The distance to the next band is the least at one k-point, among the states within 0.1 eV of the edge.", "Coordinates of k are in the reciprocal axes of the conventional cell.", "The remaining notes are on the crystal's structure and ground state.", "The gap in r²SCAN is typically 20 to 30% too narrow, by our tests."], "caution": "Some of these results are doubtful; see the notes after them.", "values": {"electron_mass_mₑ": 0.49, "electron_masses_by_direction_mₑ": {"along c": 0.48, "along a": 0.49, "along b": 0.5}, "electron_density_of_states_mass_mₑ": 0.48, "effective_density_of_conduction_states_at_300_K_per_cm3": 8.5e+18, "conduction_bottom_at": "Γ", "distance_to_the_next_conduction_band_eV": 0.73, "hole_mass_mₑ": 4.2, "hole_masses_by_direction_mₑ": {"along b": 1.8, "along a": 11, "along c": 19}, "hole_density_of_states_mass_mₑ": 8.1, "effective_density_of_valence_states_at_300_K_per_cm3": 5.8e+20, "valence_top_at": "zone-boundary point k = (0, 0.5, 0)", "distance_to_the_next_valence_band_eV": 0.0}, "structure": {"cell": {"a": 13.557, "b": 7.7, "c": 4.633}, "sites": [["Ba", "4c", 0.0437, 0.25, 0.2152], ["Si", "8d", 0.1834, 0.5481, 0.6378], ["O", "4c", 0.3384, 0.25, 0.0448], ["O", "8d", 0.0865, 0.0375, 0.7619], ["O", "8d", 0.219, 0.0541, 0.3459]], "relaxed_in": "r²SCAN", "starting_structure": "a measured one from the Crystallography Open Database"}, "ground_state": {"method": "r²SCAN", "program": "dft", "energy_above_hull_meV_per_atom": 0, "magnetic_order": "none"}, "notes_on_the_results": {"notes": ["Two bands meet at the valence top."], "on_the_method": {"known_error": "We have no test on bands as narrow as its holes', whose masses depend strongly on the functional, and whose real carriers often hop as small polarons, while in our tests the electrons' masses of 12 semiconductors were 8% off HSE06's."}}, "run_times": {"this_property": ["r²SCAN single point with band energies, 4 runs (32 atoms, 24 k-points): from 6 s (bands at 21 k-points) to 43 s (bands at 320 k-points) on 16 vCPUs (AMD EPYC), summing to 1.7 min.", "r²SCAN single point with band energies, 2 runs (32 atoms, 24 k-points): 5 s (bands at 173 k-points) and 7 s (bands at 247 k-points) on one H100 GPU.", "r²SCAN single point with band energies (32 atoms, 24 k-points, bands at 1 k-point): 12 s on 4 vCPUs (Intel Xeon 6975P-C).", "BoltzTraP2, band interpolation and Boltzmann transport (32 atoms, 12 bands, 433 irreducible k-points): 12 s on 4 vCPUs (AMD EPYC).", "Together these used 29 vCPU-minutes and 12 s of an H100."]}}